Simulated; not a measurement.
{"property": "capture of carriers at a defect's level", "host": "zinc-blende InP", "formula": "InP", "space_group": "F-43m", "defect": "Au on a site of In", "symbol": "Au_In", "level": "(0/-1)", "series": ["Capture at the levels of Au_In in zinc-blende InP", "Capture at the (0/-1) level of Au_In in zinc-blende InP, alone and with a neighbouring defect", "Capture at the (0/-1) level of defects on a site of In in zinc-blende InP", "Capture at the (0/-1) level of Au on a cation's site, in several hosts"], "method": "Every value is calculated by DFT, and not measured, in our plane-wave PAW DFT code. Each is under its method's name: the screened hybrid HSE06; DD-r²SCAN, which is r²SCAN with a share of 1/ε∞ = 0.103 of unscreened exact exchange; the middle-range hybrid HISS; or plain r²SCAN, whose gap is too narrow. The cell has 216 sites, on r²SCAN's lattice, with one mean-value k-point and smooth cutoffs centred on 330 eV (HSE06 and HISS) and 420 eV (DD-r²SCAN and r²SCAN). Each charge's start came from a search of many sites, shapes and spins in r²SCAN and HSE06. HSE06 relaxed those starts. To find two states that a downhill path joins, one charge's structure is then given the other charge and relaxed. Each method relaxed both states at those spins, and followed each along the line through the minima, with closed shells kept unpolarised. Lower electronic states were searched for at both minima's structures, and not at the other points. The points take a looser SCF tolerance than the default, which moved a test's energy by under 0.2 meV. Where the carrier leaves its orbital on the defect, the difference of the two curves is extended as a straight line. Levels have Kumagai and Oba's correction (Phys. Rev. B 89, 195205), and count from that method's own band edges. The ions beyond the cell are added, as a second vibration that a point charge displaces, to the relaxation energies, Huang–Rhys factors, light, barriers and cross-sections. Cross-sections follow Alkauskas, Yan and Van de Walle (Phys. Rev. B 90, 075202), on each method's anharmonic curves. All take HSE06's electron–phonon coupling with the bands within 26 meV of the edge, uncorrected for the cell's charge, and a point charge's Sommerfeld factor at HSE06's harmonic mean mass. That analysis is by our own code. There is no spin–orbit coupling, dispersion term, vibrational entropy or narrowing of the gap by vibrations.", "lab_check": {"result": "This kind missed most of the marks that were set before it was compared with measurements. Only its levels passed. The figures are HSE06's, mostly for Si, Ge and GaN, and no gate oxide or silicon nitride was checked.", "levels": "Passed in HSE06 and DD-r²SCAN, and missed in the other two. 55 of 57 were found, and missed by 0.13 eV on average (10% of the gap), and by up to 0.67. DD-r²SCAN's missed by 0.13, HISS's by 0.18 and r²SCAN's by 0.28. Differences within a host missed by 0.14 eV, which is 90% of their mean size, though those over 0.2 eV had the right sign in 93% of pairs. The only three in oxides (Ga₂O₃ and ZnO) were all about 0.4 eV too shallow (34 to 71% of their depth). HSE06's gaps of GaN and AlN are 8% too narrow, and the other hybrids' 5 to 16% too wide. Oxides' gaps may be further off.", "relaxation_energies": "Missed. 20 were too large by 0.17 eV on average (53% of the measured mean), as an offset and not a factor, and the other hybrids' were larger still. In GaN about 0.07 eV of that comes from how the measured ones are defined. Changes within a host were good to 28%, and those over 0.1 eV had the right sign in 96% of pairs. Ten phonon energies were 37% too low, largely as they leave out the ions beyond the cell.", "light": "Missed. All 16 energies were too low, by 0.45 eV on average (17%; DD-r²SCAN's missed by 12% and HISS's by 11%) and by up to 1.3 in ZnO, though changes over 0.2 eV within a host all had the right sign. Ten widths in GaN were within 11% on average, but their order was unreliable.", "cross_sections": "Missed badly. 30 of 44 got a value. The 16 that release under three times their relaxation energy were off by a median factor of 10, and by up to 10⁵. The other 14 were off by a median factor of about 6,000, and by up to 10¹⁰ or more, nearly all too low, as were all 7 at attractive centres.", "barriers": "Missed. The cross-sections' own had a value for only 11, which missed by 0.02 eV on average, or as much as their size. Of the 16 classical barriers on the curves, 8 were under 0.1 eV, and the rest were 0.12 to 2.3 eV. So a high barrier or a small cross-section here doesn't show that the real capture is slow."}, "known_error": "A random sample, of 69 levels of 25 defects, was repeated in HSE06 in a cell about twice as large, at one k-point. In gaps over 2 eV the levels moved by 0.3% of the gap on average, the relaxation energies by 1.5% of their mean and the barriers by 5% of theirs. In narrower gaps those were 1.3%, 7% and 27%, the last mostly in a few cases. Cross-sections typically moved under twofold, but at worst by over 10⁵ (in Ge). By the later, fuller set of those repeats, about one in nine distances between the minima, and one in seven Huang–Rhys factors, moved by 10% or more. Searching 26 crossings in all coordinates changed their barriers by about 20% of their mean, and lowered 5 by over 0.1 eV. In a small cell, VASP's HSE06 repeated 172 sums of the two relaxation energies to 0.3% of their mean in the wider gaps, and to 0.5% in the narrower. In one more it ended in another electronic state, and was 55% higher. A barrier that rests on an extended curve is rough. Searching 47 defects again, with three times the random moves, found a state that was over 0.1 eV lower at 5 of their 154 stable charges (3%), all in oxides.", "definitions": "Q is the mass-weighted distance along the straight line from the higher charge's minimum (x = 0) to the lower's (x = 1). A charge's relaxation energy is its energy at the other's structure above its own minimum. Its phonon energy is from the cell's curvature along Q about that minimum, and its Huang–Rhys factor counts the phonons in its relaxation. A barrier on the curves is the least classical energy at which the two states meet, with the carrier at its band's edge. Tunnelling or a crossing off the line can make a real activation energy far lower, and a repulsive centre's field adds to it. Marcus's is (released − λ)²/4λ, for the mean relaxation energy λ, where the two are within twofold. A capture is inverted if it releases more than the final charge's relaxation energy. Light's energies are vertical ones, between the level and that band's edge. They're given where they lie in the gap and both charges keep the carrier on the defect, and don't show that it glows. A width is at half height, for a Gaussian. It takes one vibration along the line for all those in the cell, and so is narrower than they would give wherever soft and stiff ones both take part. A cross-section is for direct capture by many phonons alone, into one final structure, and is the coefficient over √(3kT/m), with the density-of-states mass. It leaves out capture through excited or hydrogen-like states, other vibrations, Auger capture and light, so a real one can be far larger. The carrier is taken to be in its band, though many oxides trap holes by themselves. A host's atom between the sites, with an empty site beside it, has sometimes just swung aside by about 1 Å, with its bonds whole. A small v is a vacancy.", "notes_with_values_in_HSE06_unless_they_name_another_method": ["Some of these results are doubtful; see the notes after them."], "band_gap_eV": {"HSE06": 1.35, "DD-r²SCAN": 1.48, "HISS": 1.73, "r²SCAN": 1.03}, "level_above_valence_band_eV": {"HSE06": 0.47, "DD-r²SCAN": 0.53, "HISS": 0.58, "r²SCAN": 0.36}, "distance_between_the_minima_u½Å": {"HSE06": 2.93, "DD-r²SCAN": 2.91, "HISS": 2.99, "r²SCAN": 2.65}, "longest_move_of_an_atom_Å": {"HSE06": 0.12, "DD-r²SCAN": 0.12, "HISS": 0.13, "r²SCAN": 0.1}, "part_of_each_relaxation_energy_from_ions_beyond_the_cell_eV": 0.03, "states": [{"charge": 0, "net_spin_μB": 2, "structure_in_HSE06": "One Au lies on a 4-fold site of In, with 4 P at 2.42 to 2.48 Å.", "relaxation_energy_eV": {"HSE06": 0.14, "DD-r²SCAN": 0.13, "HISS": 0.17, "r²SCAN": 0.11}, "phonon_energy_meV": {"HSE06": 11, "DD-r²SCAN": 10, "HISS": 11, "r²SCAN": 10}, "Huang_Rhys_factor": {"HSE06": 11.0, "DD-r²SCAN": 11.0, "HISS": 13.0, "r²SCAN": 8.6}}, {"charge": -1, "net_spin_μB": 1, "structure_in_HSE06": "One Au lies on a 4-fold site of In, with 4 P at 2.45 to 2.48 Å.", "relaxation_energy_eV": {"HSE06": 0.14, "DD-r²SCAN": 0.14, "HISS": 0.17, "r²SCAN": 0.11}, "phonon_energy_meV": {"HSE06": 11, "DD-r²SCAN": 10, "HISS": 12, "r²SCAN": 10}, "Huang_Rhys_factor": {"HSE06": 11.0, "DD-r²SCAN": 11.0, "HISS": 13.0, "r²SCAN": 8.9}}], "electron_capture": {"reaction": "Au_In(0) + e⁻ → Au_In(-1)", "centre": "neutral", "energy_released_eV": {"HSE06": 0.88, "DD-r²SCAN": 0.94, "HISS": 1.15, "r²SCAN": 0.67}, "barrier_rests_on_an_extended_curve_in": "HSE06, DD-r²SCAN, HISS and r²SCAN", "barrier_on_the_curves_eV": {"HSE06": 0.98, "DD-r²SCAN": 1.22, "HISS": 1.4, "r²SCAN": 0.72}, "Marcus's_barrier_eV": {"HSE06": 0.98, "DD-r²SCAN": 1.21, "HISS": 1.46, "r²SCAN": 0.73}, "emitted_light_eV": {"HSE06": 0.74, "DD-r²SCAN": 0.81, "HISS": 0.99, "r²SCAN": 0.56}, "its_width_at_0_K_eV": {"HSE06": 0.11, "DD-r²SCAN": 0.11, "HISS": 0.12, "r²SCAN": 0.1}, "absorbed_light_that_frees_the_carrier_eV": {"HSE06": 1.02, "DD-r²SCAN": 1.08, "HISS": 1.32, "r²SCAN": 0.77}, "doubts_on_the_cross_section": "In HSE06 the capture releases over three times its relaxation energy, where one vibration gives far too little, and other routes usually take over. The coupling along the line is very weak, as it is where symmetry forbids it, so other vibrations, or a band just past the edge, may carry the capture.", "direct_multiphonon_cross_section_at_300_K_cm²": {"HSE06": "under 1e-24", "DD-r²SCAN": "under 1e-24", "HISS": "under 1e-24", "r²SCAN": "under 1e-24"}, "in_HSE06": {"coupling_eV_per_u½Å": 0.0001, "coupling_taken_at": "Au_In(-1)", "Sommerfeld_factor_at_300_K": 1.0}}, "hole_capture": {"reaction": "Au_In(-1) + h⁺ → Au_In(0)", "centre": "attractive", "energy_released_eV": {"HSE06": 0.47, "DD-r²SCAN": 0.53, "HISS": 0.58, "r²SCAN": 0.36}, "barrier_rests_on_an_extended_curve_in": "HSE06, DD-r²SCAN, HISS and r²SCAN", "barrier_on_the_curves_eV": {"HSE06": 0.21, "DD-r²SCAN": 0.32, "HISS": 0.27, "r²SCAN": 0.17}, "Marcus's_barrier_eV": {"HSE06": 0.2, "DD-r²SCAN": 0.3, "HISS": 0.25, "r²SCAN": 0.15}, "emitted_light_eV": {"HSE06": 0.33, "DD-r²SCAN": 0.4, "HISS": 0.41, "r²SCAN": 0.26}, "its_width_at_0_K_eV": {"HSE06": 0.11, "DD-r²SCAN": 0.11, "HISS": 0.12, "r²SCAN": 0.1}, "absorbed_light_that_frees_the_carrier_eV": {"HSE06": 0.61, "DD-r²SCAN": 0.67, "HISS": 0.74, "r²SCAN": 0.47}, "doubts_on_the_cross_section": "In HSE06 the capture releases over three times its relaxation energy, where one vibration gives far too little, and other routes usually take over. An attractive centre often captures much faster through its hydrogen-like states.", "direct_multiphonon_cross_section_at_300_K_cm²": {"HSE06": 7.3e-16, "DD-r²SCAN": 4.2e-17, "HISS": 1.2e-16, "r²SCAN": 2.8e-15}, "its_range_among_the_hybrids_in_decades": 1.2, "in_HSE06": {"coupling_eV_per_u½Å": 0.014, "coupling_taken_at": "Au_In(0)", "Sommerfeld_factor_at_300_K": 5.4, "coefficient_at_300_K_cm³_per_s": 1e-08, "cross_section_cm²": {"150 K": 7.3e-17, "450 K": 2.7e-15}, "its_activation_energy_near_300_K_eV": 0.09}}, "agreement_between_methods": {"the_level_lies": {"in the gap's lower half": "HSE06, DD-r²SCAN, HISS and r²SCAN"}, "the_lower_barrier_on_the_curves_is": {"the hole's": "HSE06, DD-r²SCAN, HISS and r²SCAN"}, "the_electron's_capture_is": {"inverted": "HSE06, DD-r²SCAN, HISS and r²SCAN"}, "the_hole's_capture_is": {"inverted": "HSE06, DD-r²SCAN, HISS and r²SCAN"}, "range_of_λ_among_the_hybrids_as_percent_of_its_mean": 22}, "atoms_in_HSE06": {"orbital_that_takes_the_carrier": "By Löwdin's projections at x = 0.5 and one k-point, which can make like atoms differ, it has 21% on P3 (mostly p), 20% on P2 (mostly p) and 14% on Au1 (mostly d), and 11% on the half of the atoms that is furthest from the defect.", "bonds_and_near_distances_that_change_most_Å_from_0_to_-1": ["In3–P3 2.578 → 2.521", "In1–P2 2.578 → 2.521", "P1–Au1 2.423 → 2.471", "P3–Au1 2.476 → 2.448", "P2–Au1 2.473 → 2.448", "In2–P3 2.578 → 2.555"], "columns": "atom | place at x = 0, in Å from the defect's middle | move to x = 1, in Å | moments at x = 0 and 1, in μB | Bader charges likewise", "nearest_atoms": ["Au1 | 0.00 0.00 0.00 | 0.11 -0.03 0.03 | 0.39 0.23 | -0.12 -0.14", "P1 | -1.40 1.40 -1.39 | 0.03 -0.03 0.03 | 0.05 0.02 | -0.79 -0.80", "P2 | 1.49 -1.49 -1.30 | -0.05 -0.06 -0.06 | 0.26 0.07 | -0.69 -0.76", "P3 | 1.49 1.30 1.49 | -0.05 0.06 0.06 | 0.26 0.07 | -0.69 -0.76", "P4 | -1.31 -1.49 1.49 | 0.01 0.01 -0.01 | 0.26 0.24 | -0.69 -0.68", "In1 | 0.05 -2.97 -2.85 | 0.03 -0.04 -0.05 | 0.03 0.00 | 0.97 0.97", "In2 | 2.97 2.85 0.06 | -0.03 -0.01 0.05 | 0.03 0.02 | 0.97 0.97", "In3 | 0.05 2.85 2.97 | 0.03 0.05 0.04 | 0.03 0.00 | 0.97 0.97"]}, "curves_in_HSE06": {"columns": "x | Q in u½Å | the cell's energy in eV above its own minimum, of Au_In(0) | of Au_In(-1). Brackets mark a point that the curve leaves out, as one charge's electrons are changing their state there or before it, and a dash one that wasn't obtained.", "points": ["-4.98 | -14.60 | 2.572 | –", "-3.56 | -10.44 | 1.380 | –", "-2.29 | -6.72 | 0.591 | –", "-1.11 | -3.25 | 0.141 | (0.313)", "0.00 | 0.00 | 0.000 | 0.112", "0.25 | 0.73 | 0.007 | 0.063", "0.50 | 1.47 | 0.028 | 0.028", "0.75 | 2.20 | 0.063 | 0.007", "1.00 | 2.93 | 0.112 | 0.000", "2.11 | 6.19 | (0.381) | 0.145", "3.25 | 9.53 | – | 0.612", "4.36 | 12.80 | – | 1.413", "5.50 | 16.14 | – | 2.608"]}, "host_crystal": {"primitive_cell_Å": ["2.9534 -2.9534 0.0000", "-2.9534 0.0000 -2.9533", "2.9534 2.9534 0.0000"], "supercell_matrix": [[-3, -6, -3], [-3, 0, 3], [-3, 0, -3]], "nearest_image_Å": 17.7, "means_over_directions_in_r²SCAN": {"optical_permittivity": 9.74, "static_permittivity": 12.7, "mean_longitudinal_optical_phonon_meV": 42}, "masses_of_one_band_and_valley_in_HSE06": {"electron": {"density_of_states": 0.081, "harmonic_mean": 0.081}, "hole": {"density_of_states": 0.68, "harmonic_mean": 0.17}}}, "notes_on_the_results": {"notes_with_values_in_HSE06_unless_they_name_another_method": ["In the search for starts Au_In(0) had another spin within 0.1 eV, so its spin is undecided.", "In this host bonds that should be equal can come out slightly unequal. "]}, "run_times": ["HSE06 relaxation and search for lower electronic states in our DFT code, 3 runs (216 atoms): 45 to 62 s each on one H100.", "HSE06 in our DFT code: both charges' relaxations, the points of both curves, and the searches for lower electronic states (216 atoms): 459 s on one H100.", "HSE06 relaxation of the perfect supercell, and band edges in the primitive cell, in our DFT code (216 atoms): 14 s on one H100.", "HSE06 electron–phonon couplings with the band edges in our DFT code (216 atoms): 331 s on one H100.", "DD-r²SCAN in our DFT code: both charges' relaxations, the points of both curves, and the searches for lower electronic states (216 atoms): 601 s on one H100.", "DD-r²SCAN relaxation of the perfect supercell, and band edges in the primitive cell, in our DFT code (216 atoms): 22 s on one H100.", "HISS in our DFT code: both charges' relaxations, the points of both curves, and the searches for lower electronic states (216 atoms): 643 s on one H100.", "HISS relaxation of the perfect supercell, and band edges in the primitive cell, in our DFT code (216 atoms): 26 s on one H100.", "r²SCAN in our DFT code: both charges' relaxations, the points of both curves, and the searches for lower electronic states (216 atoms): 5,121 s on 32 vCPUs (AMD EPYC 9755).", "r²SCAN relaxation of the perfect supercell, and band edges in the primitive cell, in our DFT code (216 atoms): 84 s on 32 vCPUs (Intel Xeon)."]}